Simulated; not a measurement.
{"formula": "PaSBr3", "space_group": "C2/m", "property": "relaxed structure and formation energy", "method": {"name": "r²SCAN+rVV10", "program": "dft", "known_error": "On compounds of Pa to Cm in our tests, with or without rVV10, it missed over 50 measured formation enthalpies by 0.07 to 0.08 eV per atom and 147 volumes by 2.2% on average. Its competing phases and elements may have used any of our builds. Put on one zero, their energies agreed within 0.13 meV per atom in nine of ten, but about one magnetic run in fifty ended in another state."}, "notes": ["The values with spin–orbit coupling rest on a further run, with no atom moved. All the others leave it out. With Pa to Cm we haven't tested the coupling's effect on the formation energy against measurement, and it can differ much between functionals and between programs.", "The hull is built from a list of measured and predicted phases of these elements, in the same method. Most of those were relaxed by a learned potential and then loosely by DFT, which in a few left the potential's cell as it was.", "In our tests the cohesive energies of Th to Cm missed by up to 1 eV per atom.", "A label such as Br1 counts that element's sites, in the structure's order.", "Our list of phases has no other structure of this formula, so none was compared.", "Few compounds of Pa have been made, so a missing competing phase is likelier than usual.", "Protactinium has no stable isotope, so this crystal is radioactive.", "Where empty 5f levels set the gap, that in r²SCAN+rVV10 can be far narrower than a hybrid functional's, and we haven't tested it against measurement.", "With spin–orbit coupling a gap in r²SCAN+rVV10 is usually too narrow, so it needn't be nearer the real one than the gap without."], "caution": "Some of these results are doubtful; see the notes after them.", "structure": {"cell": {"a": 10.889, "b": 8.76, "c": 8.654, "beta": 133.48}, "sites": [["Pa", "4i", 0.1525, 0, 0.4438], ["S", "4i", 0.1664, 0, 0.7494], ["Br", "4i", 0.2318, 0, 0.2111], ["Br", "8j", 0.0471, 0.3038, 0.2696]], "relaxed_in": "r²SCAN+rVV10", "before_relaxation": {"source": "a calculated one from the Alexandria database", "space_group": "C2/m", "cell": {"a": 10.817, "b": 8.945, "c": 9.121, "beta": 115.44}, "sites": [["Pa", "4i", 0.1636, 0, 0.4508], ["S", "4i", 0.1041, 0, 0.6927], ["Br", "4i", 0.2159, 0, 0.1898], ["Br", "8j", 0.0958, 0.3136, 0.3605]]}}, "values": {"formation_energy_eV_per_atom": -1.583, "energy_above_hull_meV_per_atom": 39, "cohesive_energy_eV_per_atom": 4.46, "band_gap_eV": 1.73, "gap_is_direct": true, "least_direct_gap_eV": 1.73, "density_g_per_cm3": 5.58, "volume_Å3_per_atom": 29.95, "magnetic_order": "none", "formation_energy_with_spin_orbit_eV_per_atom": -1.594, "band_gap_with_spin_orbit_eV": 1.48, "least_direct_gap_with_spin_orbit_eV": 1.51, "dimensions_of_bonding": 2, "is_polar": false, "nearest_neighbours_Å": {"Pa–S": 2.54, "Pa–Br": 2.68}, "neighbours": {"Pa": "2 S at 2.54 and 2.62 Å and 5 Br (1 at 2.68, 2 at 2.88 and 2 at 2.94 Å)", "S": "2 Pa at 2.54 and 2.62 Å (103° apart)", "Br1": "1 Pa at 2.68 Å", "Br2": "2 Pa at 2.88 and 2.94 Å (107° apart)"}, "lowest_mixture_of_other_formulas": [{"formula": "PaBr5", "space_group": "P2_1/c", "share_of_atoms": 0.72, "formation_energy_eV_per_atom": -1.562, "structure_is_from": "the Materials Project"}, {"formula": "Pa2S5", "space_group": "C2/c", "share_of_atoms": 0.28, "formation_energy_eV_per_atom": -1.776, "structure_is_from": "Alexandria"}], "energy_above_that_mixture_meV_per_atom": 39}, "notes_on_the_results": {"notes": ["DFT reaches this structure both by itself and after a learned potential has taken the relaxation's first steps. No distortion of lower symmetry was looked for, except any that an order of spins or orbitals brings, so the crystal may be unstable against one.", "The crystal's relaxation moved far from the starting structure.", "Through its 2 S and 5 Br, Pa shares edges with 3 Pa.", "The strongest bonds, judged by their lengths, form layers, and the shortest contact between those is S–Br at 3.54 Å.", "The formation energy is relative to tetragonal Pa, orthorhombic S₈ and solid Br₂.", "No moments survive from a start with parallel spins.", "The band gap is direct, at a point near k = (0.12, 0, −0.03). Here k is in the reciprocal axes of the conventional cell."]}, "run_times": {"relaxation_and_ground_state": ["The learned potential PET-MAD, first guess at the structure, which DFT may not use (10 atoms): 11 s on 4 vCPUs (AMD EPYC).", "r²SCAN+rVV10 single point, 3 runs (10 atoms): from 9 s (24 k-points) to 25 s (32 k-points, spin-polarised) on 4 vCPUs (Intel Xeon), summing to 54 s.", "r²SCAN+rVV10 relaxation, 3 runs (10 atoms): from 5 s (36 k-points, 2 steps) to 17 s (32 k-points, 13 steps) on 16 vCPUs (Intel Xeon), summing to 33 s.", "r²SCAN+rVV10 relaxation, 2 runs (10 atoms): 16 s (24 k-points, 5 steps) and 28 s (18 k-points, 10 steps) on 4 vCPUs (Intel Xeon).", "r²SCAN+rVV10 single point with band energies, 2 runs (10 atoms, 36 k-points): 8 s (bands at 45 k-points) and 10 s (bands at 76 k-points) on 16 vCPUs (Intel Xeon).", "r²SCAN+rVV10 single point with band energies (10 atoms, 36 k-points, bands at 25 k-points): 15 s on 4 vCPUs (Intel Xeon).", "r²SCAN+rVV10+SOC single point with band energies, 2 runs (10 atoms, 24 k-points): 4 s (bands at 13 k-points) and 5 s (with a search for the band edges over many further k-points) on 16 vCPUs (AMD EPYC).", "Together these used 24 vCPU-minutes."]}}